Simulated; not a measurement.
{"guest": "Al", "face": "tetragonal MoSi₂(110)", "about": "Al in place of Si, from the face inwards. That bears on whether it gathers at the face of a growing film of MoSi2, or is buried in it. The face was cut from the crystal with a = 3.22, c = 7.87 Å, with Mo and Si outermost.", "method": "Plane-wave PAW DFT in VASP 6.6.1, with its usual datasets at 450 eV. rev-vdW-DF2 made the structures, from the proposals of the learned potential PET-MAD. RPBE, BEEF-vdW and r²SCAN+rVV10 are single points on those, with all lengths scaled to each one's own lattice. The face is an ideal one, in a small cell with no other defect, and energies are electronic unless they say otherwise. The slab is Mo18Si36, 11.4 Å thick with its lowest 18 atoms held, in a cell of 0.54 nm² by 24.9 Å. Its k-mesh is 3×3 for structures and 5×5 for energies, which are extrapolated from a Gaussian smearing of 0.2 eV, and have a dipole correction. The slab's runs have no spin, and each state was tested for a magnet from one start in rev-vdW-DF2. Against rev-vdW-DF2's, lengths are +0.5% in RPBE, +0.0% in BEEF-vdW, -0.5% in r²SCAN+rVV10. The guest is counted from solid Al, and the atom that it replaces from solid Si, which needn't be in equilibrium with this compound.", "search": "One Si atom was replaced in each of 3 of its planes. At each site, PET-MAD relaxed 32 starts up to 1.5 Å off the site, and DFT the lowest one or two that stayed within 2.4 Å of it and left the other atoms on theirs. Any structure in which whole planes of the film had slid was set aside, even if lower, since these values are for the unfaulted film. The guest may be lower between the atoms, on top of the face, or where a neighbour has filled the site, none of which is sought here, and nor is any barrier.", "known_errors": ["Our check against measurements, mostly quoted ones, had only lone atoms in pure metals, with no halogen and only two on a lattice site. It added the interstitials' zero-point energies. For the deepest H's energy against the enthalpy of solution in the bulk, in 14 cases (H), rev-vdW-DF2 was off by a mean 0.11 eV (24% of their mean size), and by 21% in the changes between them, which met our mark. The first figure is 42% in RPBE, 52% in BEEF-vdW and 23% in r²SCAN+rVV10. For the face's state against the deepest, beside the enthalpy of segregation, in 15 cases (C, S, Si and H), rev-vdW-DF2 was off by a mean 0.29 eV (23% of their mean size), and by 56% in the changes between them, which missed our mark. The first figure is 25% in RPBE, 25% in BEEF-vdW and 30% in r²SCAN+rVV10. Those on a lattice site were off by 0.70 eV (50%) and 0.75 eV (79%), against measurements that we had marked beforehand as weak.", "In random samples, the differences between a case's states and tops moved by a mean 0.01 eV (1% of their mean size) and at most 0.10 eV, in 174 cases, with two more k-points each way in rev-vdW-DF2. Lone atoms' formation energies then moved by a mean 0.01 eV (1% of their mean size) and at most 0.14 eV, in 171 cases. The Bader charges' grid wasn't tested.", "Our DFT code, a second code with its own datasets, differed on the energies between states and tops by a mean 0.02 eV (1% of their mean size) and at most 0.14 eV, in 122 cases, and in r²SCAN+rVV10 by a mean 0.02 eV (1% of their mean size) and at most 0.15 eV, in 122 cases. It didn't repeat the formation energies.", "On lattice sites, a larger slab moved those differences in rev-vdW-DF2 by a mean 0.11 eV (13% of their mean size) and at most 0.53 eV, in 18 cases, and the formation energies by a mean 0.09 eV (5% of their mean size) and at most 0.59 eV, in 20 cases.", "Between the atoms, a larger slab moved those differences in rev-vdW-DF2 by a mean 0.08 eV (4% of their mean size) and at most 0.37 eV, in 9 cases, and the formation energies by a mean 0.05 eV (4% of their mean size) and at most 0.20 eV, in 9 cases.", "With three times the starts, on the same potential, 1 of 119 states and 1 of 15 tops were new or over 0.05 eV lower."], "sites": [{"site_under_the_outermost_atoms_Å": 0.0, "the_guest_lies": "in the site", "formation_energy_eV": {"rev-vdW-DF2": -0.25, "RPBE": -0.22, "BEEF-vdW": -0.26, "r²SCAN+rVV10": -0.28, "range": "0.06 eV, 24% of their mean size", "signs": "agree"}, "energy_over_that_at_4.5_Å_eV": {"rev-vdW-DF2": -0.43, "RPBE": -0.39, "BEEF-vdW": -0.43, "r²SCAN+rVV10": -0.43, "range": "0.04 eV, 10% of their mean size", "signs": "agree"}, "in_rev-vdW-DF2": {"move_off_the_site_Å": 0.13, "height_over_the_clean_face's_outermost_atoms_Å": 0.13, "nearest_neighbours_Å": {"Si": [2.54, 2.61, 2.61, 2.71], "Mo": [2.71, 2.71, 2.71, 2.78]}, "bader_charge_e": 1.49, "largest_move_of_a_film_atom_Å": 0.08, "it_and_its_neighbours_Å": "Al 0.00 0.00 0.13; Si 1.27 -2.20 0.00; Si 1.27 2.28 -0.02; Si -2.60 0.04 -0.02; Mo 2.70 0.01 -0.08; Mo -1.36 -2.33 -0.08; Si -0.67 1.16 -2.23; Mo -1.35 2.34 -0.09; Mo 0.66 -1.14 -2.31"}}, {"site_under_the_outermost_atoms_Å": 2.3, "the_guest_lies": "in the site", "formation_energy_eV": {"rev-vdW-DF2": 0.24, "RPBE": 0.23, "BEEF-vdW": 0.22, "r²SCAN+rVV10": 0.21, "range": "0.03 eV, 13% of their mean size", "signs": "agree"}, "energy_over_that_at_4.5_Å_eV": {"rev-vdW-DF2": 0.06, "RPBE": 0.06, "BEEF-vdW": 0.05, "r²SCAN+rVV10": 0.06, "range": "0.01 eV, of values near zero", "signs": "agree"}, "in_rev-vdW-DF2": {"move_off_the_site_Å": 0.03, "height_over_the_clean_face's_outermost_atoms_Å": -2.25, "nearest_neighbours_Å": {"Si": [2.57, 2.63, 2.64, 2.64, 2.64], "Mo": [2.62, 2.66, 2.67, 2.67, 2.69]}, "bader_charge_e": 1.73, "largest_move_of_a_film_atom_Å": 0.09, "it_and_its_neighbours_Å": "Al 0.00 0.00 -2.25; Si 1.29 -2.23 -2.24; Mo 0.68 -1.17 -0.01; Si -0.67 1.17 0.01; Si -2.64 0.02 -2.26; Si 1.31 2.29 -2.26; Si -0.66 1.14 -4.54; Mo -1.33 2.30 -2.29; Mo -1.33 -2.31 -2.30; Mo 2.67 -0.01 -2.30; Mo 0.67 -1.16 -4.59"}}, {"site_under_the_outermost_atoms_Å": 4.5, "the_guest_lies": "in the site", "formation_energy_eV": {"rev-vdW-DF2": 0.18, "RPBE": 0.17, "BEEF-vdW": 0.17, "r²SCAN+rVV10": 0.15, "range": "0.03 eV, 18% of their mean size", "signs": "agree"}, "in_rev-vdW-DF2": {"move_off_the_site_Å": 0.03, "height_over_the_clean_face's_outermost_atoms_Å": -4.54, "nearest_neighbours_Å": {"Si": [2.6, 2.62, 2.62, 2.62, 2.64], "Mo": [2.65, 2.66, 2.67, 2.67, 2.69]}, "bader_charge_e": 1.69, "largest_move_of_a_film_atom_Å": 0.06, "it_and_its_neighbours_Å": "Al 0.00 0.00 -4.54; Si 1.30 -2.25 -4.54; Si 1.32 2.27 -4.54; Si -2.62 0.00 -4.54; Si -0.66 1.14 -6.81; Si -0.66 1.14 -2.25; Mo -1.32 2.29 -4.55; Mo 0.68 -1.17 -2.25; Mo 2.67 -0.02 -4.55; Mo -1.32 -2.32 -4.55; Mo 0.67 -1.17 -6.86"}}], "run_times": ["rev-vdW-DF2 single points on a crystal at several volumes in VASP, 3 runs (1 to 3 atoms): 364 to 444 s each on 16 vCPUs (AMD EPYC).", "RPBE single points on a crystal at several volumes in VASP, 3 runs (1 to 3 atoms): 19 to 72 s each on 16 vCPUs (AMD EPYC).", "BEEF-vdW single points on a crystal at several volumes in VASP, 3 runs (1 to 3 atoms): 347 to 454 s each on 16 vCPUs (AMD EPYC).", "r²SCAN+rVV10 single points on a crystal at several volumes in VASP, 3 runs (1 to 3 atoms): 100 to 568 s each on 16 vCPUs (AMD EPYC).", "a search with the learned potential PET-MAD, 4 runs (54 atoms): 29 to 50 s each on 16 vCPUs (AMD EPYC, Intel Xeon).", "rev-vdW-DF2 relaxation of a slab in VASP, with the learned potential PET-MAD choosing the steps, 5 runs (54 atoms): 321 to 521 s each on 16 vCPUs (AMD EPYC, Intel Xeon).", "rev-vdW-DF2 single point on a slab in VASP, with Bader's charges by critic2, 4 runs (54 atoms): 416 to 576 s each on 16 vCPUs (AMD EPYC, Intel Xeon).", "RPBE, BEEF-vdW and r²SCAN+rVV10 single points on a slab in VASP, 4 runs (54 atoms): 1,819 to 2,634 s each on 16 vCPUs (AMD EPYC, Intel Xeon).", "rev-vdW-DF2 test for spin in VASP, 4 runs (54 atoms): 940 to 5,185 s each on 16 vCPUs (AMD EPYC)."]}